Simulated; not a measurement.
{"material": "amorphous Al₈₂Hf₁₈ oxynitride with 48% N", "nominal_atomic_percent": {"Al": 35.93, "Hf": 7.89, "N": 26.97, "O": 29.22}, "how_its_cells_were_made": "The learned potential PET-MAD-S 1.6 cooled 6 melts of about 100 atoms (starting temperature 3700 to 4400 K) at 81 to 260 K/ps, with its pressure corrected to DFT's, to 45% of their starting temperature, and then to 300 K in a few ps. VASP, in r²SCAN+rVV10 without spin, then relaxed each glass's atoms and volume at 0 K. Springs kept the hot anions from pairing. So fast a quench leaves more disorder than a real glass has, and the composition may really crystallise or unmix.", "cell": "Number 2 of 6. One cell's values scatter about the glass's.", "atoms_in_the_cell": {"Al": 36, "Hf": 7, "N": 26, "O": 29}, "structure": {"method": "A learned potential's quench, last relaxed in r²SCAN+rVV10 by our DFT code.", "cubic_cell_side_angstrom": 10.46, "positions_angstrom": {"Al": [[8.31, 8.33, 5.89], [1.26, 0.05, 7.67], [9.38, 8.95, 0.78], [1.89, 9.13, 0.21], [2.89, 7.06, 4.55], [0.83, 2.53, 6.49], [6.02, 8.99, 6.84], [3.32, 8.07, 8.2], [7.39, 0.95, 10.0], [5.2, 6.27, 8.67], [2.93, 1.11, 10.39], [3.03, 2.51, 7.95], [9.28, 5.52, 7.52], [0.42, 6.89, 9.94], [10.46, 2.31, 3.31], [10.36, 1.36, 9.67], [0.99, 6.6, 2.05], [6.09, 6.2, 5.33], [10.37, 6.93, 4.91], [8.46, 3.5, 4.94], [5.37, 8.7, 10.15], [8.48, 6.83, 2.47], [6.48, 0.88, 4.78], [0.97, 7.88, 7.25], [1.86, 5.58, 7.36], [6.25, 6.04, 1.49], [3.54, 4.94, 2.52], [5.86, 0.96, 1.72], [7.83, 6.42, 10.0], [9.26, 9.77, 3.56], [3.04, 2.23, 2.78], [1.33, 3.72, 0.59], [5.71, 3.61, 3.57], [8.96, 9.1, 8.7], [6.76, 8.7, 3.49], [5.36, 1.35, 7.65]], "Hf": [[8.46, 1.0, 7.12], [4.89, 3.41, 0.36], [3.54, 9.73, 2.53], [6.72, 3.96, 7.45], [8.49, 3.53, 1.16], [3.79, 4.18, 5.73], [3.32, 10.31, 5.61]], "N": [[5.09, 8.36, 8.32], [5.38, 4.57, 1.99], [6.89, 2.29, 0.75], [4.14, 1.64, 1.33], [0.38, 6.19, 8.2], [9.08, 7.7, 9.81], [1.48, 6.71, 5.8], [4.82, 2.99, 6.99], [7.81, 9.44, 7.31], [2.1, 3.87, 6.9], [3.3, 8.77, 4.24], [3.8, 3.56, 3.83], [10.13, 2.83, 0.27], [6.71, 4.44, 4.91], [6.02, 6.93, 10.34], [7.05, 1.78, 8.33], [2.22, 1.3, 6.67], [9.04, 0.02, 10.0], [6.59, 7.97, 5.31], [5.35, 0.18, 6.16], [0.6, 8.14, 1.08], [2.5, 6.31, 2.94], [10.28, 1.56, 7.78], [2.4, 9.09, 7.03], [8.42, 8.68, 2.33], [8.08, 5.58, 1.18]], "O": [[9.78, 8.65, 4.86], [5.46, 4.46, 9.2], [10.02, 6.37, 3.28], [4.11, 1.24, 8.92], [1.88, 7.95, 9.3], [3.08, 0.83, 3.81], [6.66, 6.94, 2.96], [6.08, 1.86, 3.38], [5.59, 9.85, 2.71], [7.68, 10.12, 4.36], [2.28, 2.71, 9.67], [1.41, 2.87, 2.37], [4.3, 6.08, 5.15], [6.04, 5.84, 7.13], [3.43, 6.24, 8.05], [10.18, 0.64, 3.15], [1.49, 0.19, 9.47], [2.1, 0.11, 1.29], [10.35, 2.81, 5.03], [8.9, 3.28, 3.12], [10.37, 9.22, 7.63], [0.75, 5.49, 0.63], [8.04, 5.21, 8.74], [3.08, 4.24, 0.97], [3.76, 8.89, 0.51], [6.21, 10.22, 0.16], [7.69, 1.96, 5.55], [8.74, 4.06, 6.66], [9.05, 6.7, 6.16]]}}, "density": {"method": "The volume that VASP's r²SCAN+rVV10 gave after the learned potential's quench.", "known_error": "It was 4% from the measured density (root mean square) in 45 oxide glasses and dense films.", "g_per_cm3": 4.42}, "thermal_conductivity": {"method": "Calculated by the harmonic theory of Allen and Feldman, in r²SCAN+rVV10 without spin, by our plane-wave PAW DFT code. That relaxed the cell's atoms again at its volume, to 0.003 eV/Å, and found its force constants by perturbation theory, at 500 eV and Γ. They were interpolated to 4×4×4 wavevectors, with the long-ranged forces of the Born charges. A mode's diffusivity sums its couplings to the others by the heat flux, and we gave that sum's delta function a Gaussian's standard deviation of 1.5 meV, which is four spacings of the lower half of the modes. The modes have Bose–Einstein statistics, and the structure is frozen at every temperature. Anharmonicity, the long free paths of sound waves, any electrons' heat and a film's interfaces are left out.", "known_error": "It usually reads low, and it failed its check on films. For about 55 bulk oxide glasses at room temperature, it gave a median 0.8 of the measured value, and 0.65 to 1.1 for eight in ten. About a quarter of those were measured as diffusivities, which we multiplied by our own heat capacities. For 19 oxide and nitride films the median was 0.8 too, but that range was 0.5 to 1.6, and it predicted the changes between one laboratory's films no better than assuming none. In–Zn and In–Ga–Zn oxides read 0.45 to 0.75, and no oxide of Hf or Zr could be checked. Other temperatures are nearly unchecked, and the cold values can be much lower still, as Si₃N₄'s was at 100 K.", "at_300_k_w_per_m_k": 1.08, "along_x_y_and_z_at_300_k_w_per_m_k": [1.04, 1.1, 1.1], "by_temperature_w_per_m_k": {"100 K": 0.398, "150 K": 0.639, "200 K": 0.83, "250 K": 0.973, "300 K": 1.08, "400 K": 1.21, "500 K": 1.29, "600 K": 1.34}}, "dielectric_response": {"method": "Perturbation theory in r²SCAN+rVV10 by our DFT code, on a shifted 2×2×2 mesh, with the ions' part from the harmonic modes at Γ. One soft mode can dominate that part in a cell.", "known_error": "These weren't themselves checked against measurements. In 356 oxide cells both constants were a median 2% above those of a method in VASP, whose static constant erred by about 25% against measured oxides. That one was 1.6 to 1.8 times too high for five of nine films with much La or Zr, and only 0.4 to 0.6 of the four highest measured constants, those of Nb₂O₅, SrTa₂O₆, LaLuO₃ and a bismuth borate.", "electronic_dielectric_constant": 3.85, "static_dielectric_constant": 11.0, "mean_born_charges_e": {"Al": 2.7, "Hf": 4.18, "N": -2.49, "O": -2.12}}, "notes_on_the_results": {"remarks": ["1 of the 6 melts showed Bragg peaks at first, and ended amorphous only when cooled again, faster."]}, "run_times": ["r²SCAN+rVV10 relaxation, perturbation theory with a field and Allen–Feldman sums in our DFT code (98 atoms): 424 s on 16 vCPUs (AMD EPYC)."]}